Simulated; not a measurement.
{"formula": "As2Te3", "space_group": "P2_1/m", "property": "infrared spectrum", "method": {"name": "r²SCAN+rVV10, from the harmonic vibrations at Γ and the Born charges, with the response to a field in r²SCAN", "program": "dft", "known_error": "In our tests of r²SCAN on 200 measured infrared and Raman lines of 41 crystals, half of the frequencies were within 1.6% and nine in ten within 7%, soft ones worst, but no intensity was compared with a measurement."}, "notes": ["By symmetry, the optical modes are 31Ag + 26Bg, seen in Raman spectra alone; and 28Au + 32Bu, seen in infrared spectra alone.", "Only a few kinds of bond are examined in naming a mode's motion, so it may also stretch others.", "The lines are at their harmonic, transverse frequencies, and a negative one is imaginary. Stability away from Γ wasn't calculated. Intensities are areas, averaged over directions and for a mole of the formula as it's written. A relative one has the largest as 100, and is null where symmetry forbids the line. Brackets give the direction of the field that is absorbed. Only the main shares of the kinetic energy are given.", "The values leave out spin–orbit coupling.", "The remaining notes are on the crystal's structure and ground state.", "A real form can lie above another if it is made at high pressure or temperature. DFT can also misrank two forms, as r²SCAN puts rutile above anatase, and hcp Co above bcc.", "With spin–orbit coupling a gap in r²SCAN+rVV10 is usually too narrow, so it needn't be nearer the real one than the gap without."], "caution": "Some of these results are doubtful; see the notes after them.", "values": {"infrared_active_lines": 60, "strongest_line_cm-1": null, "as_calculated_for_the_unstable_structure": {"strongest_line_cm-1": 54, "its_intensity_km_per_mol": 1544, "total_intensity_km_per_mol": 6328, "highest_polar_longitudinal_frequency_cm-1": 192, "lines": [{"frequency_cm-1": -62, "symmetry": "Au (∥ b)", "relative_intensity": 13, "raman_active": false, "kinetic_energy": "As 82%, Te 18%", "motion": "stretches As–Te"}, {"frequency_cm-1": 14, "symmetry": "Bu (⊥ b)", "relative_intensity": 10, "raman_active": false, "kinetic_energy": "As 72%, Te 28%", "motion": "stretches As–Te"}, {"frequency_cm-1": 22, "symmetry": "Bu (⊥ b)", "relative_intensity": 4, "raman_active": false, "kinetic_energy": "As 65%, Te 35%", "motion": "stretches As–Te"}, {"frequency_cm-1": 22, "symmetry": "Au (∥ b)", "relative_intensity": 70, "raman_active": false, "kinetic_energy": "As 66%, Te 34%"}, {"frequency_cm-1": 31, "symmetry": "Ag", "relative_intensity": null, "raman_active": true, "kinetic_energy": "Te 76%, As 24%"}, {"frequency_cm-1": 34, "symmetry": "Ag", "relative_intensity": null, "raman_active": true, "kinetic_energy": "As 57%, Te 43%"}, {"frequency_cm-1": 34, "symmetry": "Au (∥ b)", "relative_intensity": 42, "raman_active": false, "kinetic_energy": "Te 72%, As 28%"}, {"frequency_cm-1": 42, "symmetry": "Bu (⊥ b)", "relative_intensity": 50, "raman_active": false, "kinetic_energy": "Te 52%, As 48%"}, {"frequency_cm-1": 43, "symmetry": "Bg", "relative_intensity": null, "raman_active": true, "kinetic_energy": "Te 70%, As 30%"}, {"frequency_cm-1": 44, "symmetry": "Au (∥ b)", "relative_intensity": 0, "raman_active": false, "kinetic_energy": "As 51%, Te 49%"}, {"frequency_cm-1": 46, "symmetry": "Ag", "relative_intensity": null, "raman_active": true, "kinetic_energy": "As 58%, Te 42%"}, {"frequency_cm-1": 48, "symmetry": "Au (∥ b)", "relative_intensity": 8, "raman_active": false, "kinetic_energy": "As 75%, Te 25%", "motion": "stretches As–Te"}, {"frequency_cm-1": 49, "symmetry": "Bg", "relative_intensity": null, "raman_active": true, "kinetic_energy": "Te 64%, As 36%"}, {"frequency_cm-1": 49, "symmetry": "Ag", "relative_intensity": null, "raman_active": true, "kinetic_energy": "As 69%, Te 31%"}, {"frequency_cm-1": 50, "symmetry": "Bg", "relative_intensity": null, "raman_active": true, "kinetic_energy": "Te 59%, As 41%"}, {"frequency_cm-1": 51, "symmetry": "Au (∥ b)", "relative_intensity": 0, "raman_active": false, "kinetic_energy": "As 62%, Te 38%"}, {"frequency_cm-1": 52, "symmetry": "Ag", "relative_intensity": null, "raman_active": true, "kinetic_energy": "Te 54%, As 46%"}, {"frequency_cm-1": 54, "symmetry": "Bu (⊥ b)", "relative_intensity": 100, "raman_active": false, "kinetic_energy": "As 52%, Te 48%"}, {"frequency_cm-1": 56, "symmetry": "Bu (⊥ b)", "relative_intensity": 11, "raman_active": false, "kinetic_energy": "Te 72%, As 28%"}, {"frequency_cm-1": 56, "symmetry": "Bg", "relative_intensity": null, "raman_active": true, "kinetic_energy": "Te 67%, As 33%"}, {"frequency_cm-1": 57, "symmetry": "Ag", "relative_intensity": null, "raman_active": true, "kinetic_energy": "Te 64%, As 36%"}, {"frequency_cm-1": 60, "symmetry": "Au (∥ b)", "relative_intensity": 0, "raman_active": false, "kinetic_energy": "Te 52%, As 48%"}, {"frequency_cm-1": 63, "symmetry": "Au (∥ b)", "relative_intensity": 5, "raman_active": false, "kinetic_energy": "Te 72%, As 28%"}, {"frequency_cm-1": 63, "symmetry": "Ag", "relative_intensity": null, "raman_active": true, "kinetic_energy": "Te 59%, As 41%"}, {"frequency_cm-1": 64, "symmetry": "Bu (⊥ b)", "relative_intensity": 6, "raman_active": false, "kinetic_energy": "As 54%, Te 46%"}, {"frequency_cm-1": 64, "symmetry": "Bg", "relative_intensity": null, "raman_active": true, "kinetic_energy": "Te 71%, As 29%"}, {"frequency_cm-1": 64, "symmetry": "Au (∥ b)", "relative_intensity": 0, "raman_active": false, "kinetic_energy": "Te 72%, As 28%"}, {"frequency_cm-1": 65, "symmetry": "Bu (⊥ b)", "relative_intensity": 7, "raman_active": false, "kinetic_energy": "Te 64%, As 36%"}, {"frequency_cm-1": 67, "symmetry": "Bg", "relative_intensity": null, "raman_active": true, "kinetic_energy": "Te 67%, As 33%"}, {"frequency_cm-1": 69, "symmetry": "Bg", "relative_intensity": null, "raman_active": true, "kinetic_energy": "Te 68%, As 32%"}, {"frequency_cm-1": 70, "symmetry": "Ag", "relative_intensity": null, "raman_active": true, "kinetic_energy": "Te 73%, As 27%"}, {"frequency_cm-1": 71, "symmetry": "Bu (⊥ b)", "relative_intensity": 2, "raman_active": false, "kinetic_energy": "Te 77%, As 23%"}, {"frequency_cm-1": 72, "symmetry": "Bg", "relative_intensity": null, "raman_active": true, "kinetic_energy": "Te 79%, As 21%"}, {"frequency_cm-1": 73, "symmetry": "Ag", "relative_intensity": null, "raman_active": true, "kinetic_energy": "Te 77%, As 23%"}, {"frequency_cm-1": 74, "symmetry": "Au (∥ b)", "relative_intensity": 2, "raman_active": false, "kinetic_energy": "Te 86%"}, {"frequency_cm-1": 74, "symmetry": "Ag", "relative_intensity": null, "raman_active": true, "kinetic_energy": "Te 80%, As 20%"}, {"frequency_cm-1": 75, "symmetry": "Bg", "relative_intensity": null, "raman_active": true, "kinetic_energy": "Te 65%, As 35%"}, {"frequency_cm-1": 75, "symmetry": "Bu (⊥ b)", "relative_intensity": 2, "raman_active": false, "kinetic_energy": "Te 73%, As 27%"}, {"frequency_cm-1": 77, "symmetry": "Au (∥ b)", "relative_intensity": 1, "raman_active": false, "kinetic_energy": "Te 82%, As 18%"}, {"frequency_cm-1": 78, "symmetry": "Bu (⊥ b)", "relative_intensity": 0, "raman_active": false, "kinetic_energy": "Te 79%, As 21%"}, {"frequency_cm-1": 79, "symmetry": "Ag", "relative_intensity": null, "raman_active": true, "kinetic_energy": "Te 79%, As 21%"}, {"frequency_cm-1": 80, "symmetry": "Bg", "relative_intensity": null, "raman_active": true, "kinetic_energy": "Te 61%, As 39%"}, {"frequency_cm-1": 81, "symmetry": "Bu (⊥ b)", "relative_intensity": 0, "raman_active": false, "kinetic_energy": "Te 91%"}, {"frequency_cm-1": 82, "symmetry": "Bg", "relative_intensity": null, "raman_active": true, "kinetic_energy": "Te 69%, As 31%"}, {"frequency_cm-1": 82, "symmetry": "Bu (⊥ b)", "relative_intensity": 1, "raman_active": false, "kinetic_energy": "Te 64%, As 36%"}, {"frequency_cm-1": 84, "symmetry": "Au (∥ b)", "relative_intensity": 1, "raman_active": false, "kinetic_energy": "Te 78%, As 22%"}, {"frequency_cm-1": 85, "symmetry": "Bu (⊥ b)", "relative_intensity": 2, "raman_active": false, "kinetic_energy": "Te 62%, As 38%"}, {"frequency_cm-1": 85, "symmetry": "Au (∥ b)", "relative_intensity": 0, "raman_active": false, "kinetic_energy": "Te 71%, As 29%"}, {"frequency_cm-1": 85, "symmetry": "Ag", "relative_intensity": null, "raman_active": true, "kinetic_energy": "Te 64%, As 36%"}, {"frequency_cm-1": 86, "symmetry": "Bg", "relative_intensity": null, "raman_active": true, "kinetic_energy": "Te 61%, As 39%"}, {"frequency_cm-1": 86, "symmetry": "Bu (⊥ b)", "relative_intensity": 0, "raman_active": false, "kinetic_energy": "Te 82%, As 18%"}, {"frequency_cm-1": 88, "symmetry": "Au (∥ b)", "relative_intensity": 0, "raman_active": false, "kinetic_energy": "Te 86%"}, {"frequency_cm-1": 88, "symmetry": "Ag", "relative_intensity": null, "raman_active": true, "kinetic_energy": "Te 66%, As 34%"}, {"frequency_cm-1": 89, "symmetry": "Ag", "relative_intensity": null, "raman_active": true, "kinetic_energy": "Te 75%, As 25%"}, {"frequency_cm-1": 93, "symmetry": "Ag", "relative_intensity": null, "raman_active": true, "kinetic_energy": "Te 64%, As 36%"}, {"frequency_cm-1": 94, "symmetry": "Bu (⊥ b)", "relative_intensity": 0, "raman_active": false, "kinetic_energy": "Te 89%"}, {"frequency_cm-1": 95, "symmetry": "Ag", "relative_intensity": null, "raman_active": true, "kinetic_energy": "Te 84%, As 16%"}, {"frequency_cm-1": 96, "symmetry": "Au (∥ b)", "relative_intensity": 2, "raman_active": false, "kinetic_energy": "Te 67%, As 33%"}, {"frequency_cm-1": 96, "symmetry": "Bg", "relative_intensity": null, "raman_active": true, "kinetic_energy": "Te 73%, As 27%"}, {"frequency_cm-1": 99, "symmetry": "Bg", "relative_intensity": null, "raman_active": true, "kinetic_energy": "Te 62%, As 38%", "motion": "stretches As–Te"}, {"frequency_cm-1": 99, "symmetry": "Bu (⊥ b)", "relative_intensity": 0, "raman_active": false, "kinetic_energy": "Te 83%, As 17%"}, {"frequency_cm-1": 99, "symmetry": "Au (∥ b)", "relative_intensity": 0, "raman_active": false, "kinetic_energy": "Te 67%, As 33%"}, {"frequency_cm-1": 100, "symmetry": "Ag", "relative_intensity": null, "raman_active": true, "kinetic_energy": "Te 67%, As 33%"}, {"frequency_cm-1": 102, "symmetry": "Au (∥ b)", "relative_intensity": 12, "raman_active": false, "kinetic_energy": "Te 58%, As 42%", "motion": "stretches As–Te"}, {"frequency_cm-1": 103, "symmetry": "Bg", "relative_intensity": null, "raman_active": true, "kinetic_energy": "Te 71%, As 29%", "motion": "stretches As–Te"}, {"frequency_cm-1": 104, "symmetry": "Bu (⊥ b)", "relative_intensity": 2, "raman_active": false, "kinetic_energy": "Te 86%"}, {"frequency_cm-1": 104, "symmetry": "Ag", "relative_intensity": null, "raman_active": true, "kinetic_energy": "Te 61%, As 39%", "motion": "stretches As–Te"}, {"frequency_cm-1": 107, "symmetry": "Au (∥ b)", "relative_intensity": 4, "raman_active": false, "kinetic_energy": "Te 87%"}, {"frequency_cm-1": 107, "symmetry": "Au (∥ b)", "relative_intensity": 20, "raman_active": false, "kinetic_energy": "Te 76%, As 24%"}, {"frequency_cm-1": 107, "symmetry": "Ag", "relative_intensity": null, "raman_active": true, "kinetic_energy": "Te 99%"}, {"frequency_cm-1": 107, "symmetry": "Bu (⊥ b)", "relative_intensity": 0, "raman_active": false, "kinetic_energy": "Te 94%"}, {"frequency_cm-1": 108, "symmetry": "Bg", "relative_intensity": null, "raman_active": true, "kinetic_energy": "Te 75%, As 25%", "motion": "stretches As–Te"}, {"frequency_cm-1": 109, "symmetry": "Bu (⊥ b)", "relative_intensity": 0, "raman_active": false, "kinetic_energy": "Te 97%"}, {"frequency_cm-1": 110, "symmetry": "Au (∥ b)", "relative_intensity": 0, "raman_active": false, "kinetic_energy": "Te 95%"}, {"frequency_cm-1": 112, "symmetry": "Au (∥ b)", "relative_intensity": 0, "raman_active": false, "kinetic_energy": "Te 98%"}, {"frequency_cm-1": 113, "symmetry": "Ag", "relative_intensity": null, "raman_active": true, "kinetic_energy": "Te 90%"}, {"frequency_cm-1": 113, "symmetry": "Bu (⊥ b)", "relative_intensity": 0, "raman_active": false, "kinetic_energy": "Te 86%"}, {"frequency_cm-1": 114, "symmetry": "Ag", "relative_intensity": null, "raman_active": true, "kinetic_energy": "Te 80%, As 20%", "motion": "stretches As–Te"}, {"frequency_cm-1": 115, "symmetry": "Bg", "relative_intensity": null, "raman_active": true, "kinetic_energy": "Te 89%"}, {"frequency_cm-1": 116, "symmetry": "Bu (⊥ b)", "relative_intensity": 0, "raman_active": false, "kinetic_energy": "Te 88%"}, {"frequency_cm-1": 116, "symmetry": "Au (∥ b)", "relative_intensity": 2, "raman_active": false, "kinetic_energy": "Te 88%"}, {"frequency_cm-1": 117, "symmetry": "Bg", "relative_intensity": null, "raman_active": true, "kinetic_energy": "Te 84%, As 16%"}, {"frequency_cm-1": 118, "symmetry": "Au (∥ b)", "relative_intensity": 0, "raman_active": false, "kinetic_energy": "Te 83%, As 17%"}, {"frequency_cm-1": 119, "symmetry": "Bu (⊥ b)", "relative_intensity": 0, "raman_active": false, "kinetic_energy": "Te 79%, As 21%"}, {"frequency_cm-1": 119, "symmetry": "Ag", "relative_intensity": null, "raman_active": true, "kinetic_energy": "Te 74%, As 26%"}, {"frequency_cm-1": 120, "symmetry": "Bu (⊥ b)", "relative_intensity": 1, "raman_active": false, "kinetic_energy": "Te 89%"}, {"frequency_cm-1": 123, "symmetry": "Bg", "relative_intensity": null, "raman_active": true, "kinetic_energy": "Te 60%, As 40%", "motion": "stretches As–Te"}, {"frequency_cm-1": 123, "symmetry": "Bu (⊥ b)", "relative_intensity": 3, "raman_active": false, "kinetic_energy": "Te 86%"}, {"frequency_cm-1": 127, "symmetry": "Ag", "relative_intensity": null, "raman_active": true, "kinetic_energy": "Te 63%, As 37%"}, {"frequency_cm-1": 128, "symmetry": "Au (∥ b)", "relative_intensity": 0, "raman_active": false, "kinetic_energy": "Te 80%, As 20%"}, {"frequency_cm-1": 130, "symmetry": "Ag", "relative_intensity": null, "raman_active": true, "kinetic_energy": "Te 54%, As 46%", "motion": "stretches As–Te"}, {"frequency_cm-1": 133, "symmetry": "Bg", "relative_intensity": null, "raman_active": true, "kinetic_energy": "As 61%, Te 39%", "motion": "stretches As–Te"}, {"frequency_cm-1": 137, "symmetry": "Ag", "relative_intensity": null, "raman_active": true, "kinetic_energy": "As 60%, Te 40%", "motion": "stretches As–Te"}, {"frequency_cm-1": 138, "symmetry": "Bu (⊥ b)", "relative_intensity": 0, "raman_active": false, "kinetic_energy": "As 55%, Te 45%", "motion": "stretches As–Te"}, {"frequency_cm-1": 140, "symmetry": "Bg", "relative_intensity": null, "raman_active": true, "kinetic_energy": "As 60%, Te 40%", "motion": "stretches As–Te"}, {"frequency_cm-1": 141, "symmetry": "Bu (⊥ b)", "relative_intensity": 0, "raman_active": false, "kinetic_energy": "As 78%, Te 22%", "motion": "stretches As–Te"}, {"frequency_cm-1": 145, "symmetry": "Bg", "relative_intensity": null, "raman_active": true, "kinetic_energy": "As 78%, Te 22%", "motion": "stretches As–Te"}, {"frequency_cm-1": 146, "symmetry": "Ag", "relative_intensity": null, "raman_active": true, "kinetic_energy": "As 72%, Te 28%", "motion": "stretches As–Te"}, {"frequency_cm-1": 149, "symmetry": "Au (∥ b)", "relative_intensity": 0, "raman_active": false, "kinetic_energy": "As 74%, Te 26%", "motion": "stretches As–Te"}, {"frequency_cm-1": 150, "symmetry": "Bu (⊥ b)", "relative_intensity": 0, "raman_active": false, "kinetic_energy": "As 74%, Te 26%", "motion": "stretches As–Te"}, {"frequency_cm-1": 154, "symmetry": "Ag", "relative_intensity": null, "raman_active": true, "kinetic_energy": "As 74%, Te 26%", "motion": "stretches As–Te"}, {"frequency_cm-1": 159, "symmetry": "Bu (⊥ b)", "relative_intensity": 0, "raman_active": false, "kinetic_energy": "As 79%, Te 21%", "motion": "stretches As–Te"}, {"frequency_cm-1": 159, "symmetry": "Bg", "relative_intensity": null, "raman_active": true, "kinetic_energy": "As 78%, Te 22%", "motion": "stretches As–Te"}, {"frequency_cm-1": 160, "symmetry": "Au (∥ b)", "relative_intensity": 0, "raman_active": false, "kinetic_energy": "As 77%, Te 23%", "motion": "stretches As–Te"}, {"frequency_cm-1": 169, "symmetry": "Bg", "relative_intensity": null, "raman_active": true, "kinetic_energy": "As 88%", "motion": "stretches As–Te"}, {"frequency_cm-1": 170, "symmetry": "Ag", "relative_intensity": null, "raman_active": true, "kinetic_energy": "As 74%, Te 26%", "motion": "stretches As–Te"}, {"frequency_cm-1": 171, "symmetry": "Bu (⊥ b)", "relative_intensity": 0, "raman_active": false, "kinetic_energy": "As 88%", "motion": "stretches As–Te"}, {"frequency_cm-1": 172, "symmetry": "Bu (⊥ b)", "relative_intensity": 0, "raman_active": false, "kinetic_energy": "As 75%, Te 25%", "motion": "stretches As–Te"}, {"frequency_cm-1": 174, "symmetry": "Au (∥ b)", "relative_intensity": 0, "raman_active": false, "kinetic_energy": "As 68%, Te 32%", "motion": "stretches As–Te"}, {"frequency_cm-1": 175, "symmetry": "Bg", "relative_intensity": null, "raman_active": true, "kinetic_energy": "As 77%, Te 23%", "motion": "stretches As–Te"}, {"frequency_cm-1": 175, "symmetry": "Ag", "relative_intensity": null, "raman_active": true, "kinetic_energy": "As 80%, Te 20%", "motion": "stretches As–Te"}, {"frequency_cm-1": 177, "symmetry": "Au (∥ b)", "relative_intensity": 0, "raman_active": false, "kinetic_energy": "As 85%, Te 15%", "motion": "stretches As–Te"}, {"frequency_cm-1": 183, "symmetry": "Bu (⊥ b)", "relative_intensity": 15, "raman_active": false, "kinetic_energy": "As 72%, Te 28%", "motion": "stretches As–Te"}, {"frequency_cm-1": 185, "symmetry": "Bg", "relative_intensity": null, "raman_active": true, "kinetic_energy": "As 75%, Te 25%", "motion": "stretches As–Te"}, {"frequency_cm-1": 189, "symmetry": "Bu (⊥ b)", "relative_intensity": 0, "raman_active": false, "kinetic_energy": "As 73%, Te 27%", "motion": "stretches As–Te"}, {"frequency_cm-1": 192, "symmetry": "Ag", "relative_intensity": null, "raman_active": true, "kinetic_energy": "As 86%", "motion": "stretches As–Te"}, {"frequency_cm-1": 208, "symmetry": "Ag", "relative_intensity": null, "raman_active": true, "kinetic_energy": "As 74%, Te 26%", "motion": "stretches As–Te"}]}}, "structure": {"cell": {"a": 7.008, "b": 16.234, "c": 10.328, "beta": 103.06}, "sites": [["As", "2e", 0.386, 0.25, 0.2093], ["As", "2e", 0.6016, 0.25, 0.8171], ["As", "4f", 0.1007, 0.1293, 0.821], ["As", "4f", 0.1053, 0.6209, 0.8076], ["As", "4f", 0.4005, 0.5091, 0.177], ["Te", "2a", 0, 0, 0], ["Te", "2e", 0.208, 0.25, 0.6577], ["Te", "2e", 0.7707, 0.25, 0.3475], ["Te", "2e", 0.9923, 0.25, 0.9927], ["Te", "4f", 0.2181, 0.0007, 0.6581], ["Te", "4f", 0.2716, 0.1243, 0.3479], ["Te", "4f", 0.2895, 0.6249, 0.342], ["Te", "4f", 0.4941, 0.1256, 0.993]], "relaxed_in": "r²SCAN+rVV10", "starting_structure": "a calculated one from the Materials Project"}, "ground_state": {"method": "r²SCAN+rVV10", "program": "dft", "energy_above_hull_meV_per_atom": 16, "magnetic_order": "none"}, "notes_on_the_results": {"notes": ["No line or strength counts as a value, since the structure is unstable.", "The Born charges, as means over directions and each element's atoms, are 6.89 for As and −4.59 for Te. A line's dipole needn't follow from the mean Born charges, since their principal values run from 1.22 to 10.81 for As and from −8.09 to −0.35 for Te.", "An imaginary frequency means that in r²SCAN+rVV10 the crystal would distort along that vibration. Moving the atoms along the vibration at 62i cm⁻¹ would lower the space group to P2_1.", "The remaining notes are on the crystal's structure and ground state.", "The crystal lies 16 meV per atom above another structure of this formula, a measured one (COD 9017478) in space group C2/m, whose strongest bonds, judged by their lengths, form chains.", "The ground state's band edges weren't searched for again with spin–orbit coupling, so its gap with that may be too wide.", "In r²SCAN+rVV10, a gap as narrow as this crystal's is often half the real one, or less."]}, "run_times": {"this_property": ["r²SCAN+rVV10 finite-difference Γ-point phonons with their ground state (40 atoms, 40 k-points): 60 min on 16 vCPUs (AMD EPYC).", "r²SCAN DFPT permittivity and Born charges with their ground state (40 atoms, 40 k-points, 126-point k-mesh for the density and further k-points of its own for the field's response): 29 min on 32 vCPUs (Intel Xeon).", "Together these used 31 vCPU-hours."]}}